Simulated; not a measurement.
{"formula": "Ag3PSe4", "space_group": "Pmn2_1", "property": "point defect", "of": {"defect": "Ag vacancy", "site": ["Ag", "4b", 0.2045, 0.2793, 0.3778]}, "method": {"name": "HSE06 supercell at one k-point, with the atoms held where r²SCAN left them after a search in PBEsol, and corrected for its size", "program": "VASP 6.6.1, with our DFT code for the band gap and the permittivities, and pydefect 0.10.1 for the correction", "known_error": "This sort of defect wasn't checked systematically, but donors' levels deeper than 0.1 eV were 0.3 eV from measured ones on average, and anion vacancies' 0.5 eV."}, "notes": ["A shallow level's depth isn't the hybrid's own, since the model takes its mass and permittivity from the study in r²SCAN.", "The remaining notes are on the crystal's structure and ground state.", "r²SCAN puts Cu's and Ag's filled d levels too high, so such a compound's gap is typically 0.6 to 1.1 eV too narrow, and can close."], "caution": "The crystal's structure or ground state is in some doubt; see the notes after the results.", "values": {"host_band_gap_eV": 1.41, "stable_charges": [0, -1], "transition_levels": [{"charges": "0/-1", "above_valence_band_eV": 0.11, "below_conduction_band_eV": 1.29, "kind": "shallow acceptor"}]}, "structure": {"cell": {"a": 7.959, "b": 7.343, "c": 6.674}, "sites": [["Ag", "2a", 0, 0.1622, 0], ["Ag", "4b", 0.2045, 0.2793, 0.3778], ["P", "2a", 0, 0.7984, 0.4077], ["Se", "2a", 0, 0.0645, 0.5694], ["Se", "2a", 0, 0.8105, 0.0744], ["Se", "4b", 0.2252, 0.6372, 0.5032]], "relaxed_in": "r²SCAN", "starting_structure": "a calculated one from the Materials Project"}, "ground_state": {"method": "r²SCAN", "program": "our DFT code", "energy_above_hull_meV_per_atom": 2, "magnetic_order": "none"}, "notes_on_the_results": {"notes": ["Charges from +1 to −1 were calculated, in a supercell of 48 atoms whose images lie 9.9 Å apart. There, at one mean-value k-point, away from Γ, VASP relaxed eight defect structures with PBEsol, and then, with r²SCAN, the best at each charge that the defect held. A relaxation stops, often at its first step in the second functional, once it is predicted to gain under 4 meV more in the first or 8 meV in the second, and that gain is counted. One that runs out of steps may have up to 50 meV left. The size correction (after Kumagai and Oba) uses a static permittivity of 10.7 to 11.8 by axis. Of two sites it is on the one that is lowest at a charge of −1, by 0.07 eV in PBEsol. Its other charges were started only there, and on another site its levels may differ.", "VASP then ran HSE06 on two of the defect's structures and on the perfect cell, with the atoms held. Those are the states that were stable in r²SCAN or might become so, and the hybrid hasn't tested any other charge. The valence-band top is the perfect cell's highest level, moved by r²SCAN's step from its k-point to the true top, and the gap of 1.4 eV is HSE06's by our DFT code.", "As the Fermi level rises through the gap, the defect's charge goes from 0 to −1. (0/−1) is shallow: no deeper state of its hole was found, and a hydrogen-like model with a calculated band mass of 1 free-electron masses binds it by roughly 0.11 eV. No positive state was found to be stable in the gap.", "Counting from the valence-band top, the study from r²SCAN's energies, in the same gap, has (0/−1) shallow, about 0.11 eV from the valence-band top by a hydrogen-like model.", "At a charge of −1, its 4 nearest Se (at first 2.60 to 2.77 Å away) move by up to 0.5 Å inwards, and its nearest Ag (at first 3.12 Å away) moves by under 0.05 Å on average.", "The remaining notes are on the crystal's structure and ground state.", "The crystal's relaxation moved far from the starting structure."]}, "run_times": {"this_property": ["Our DFT code, r²SCAN single point (16 atoms, 36 k-points): 24 s on 4 vCPUs (AMD EPYC).", "Our DFT code, HSE06 single point with band energies (16 atoms, 54 k-points, bands at 1 k-point): 6.0 min on 16 vCPUs (Intel Xeon).", "Our DFT code, r²SCAN single point with band energies (16 atoms, 54 k-points, bands at 4 k-points): 28 s on 4 vCPUs (AMD EPYC).", "Our DFT code, r²SCAN DFPT Γ-point phonons, permittivity and Born charges with their ground state (16 atoms, 72 k-points, 252-point k-mesh for the density and further k-points of its own for the field's response): 6.7 min on 16 vCPUs (Intel Xeon).", "pydefect, finite-size charge corrections, 8 runs: 2 s each on 4 vCPUs (AMD EPYC), summing to 16 s.", "Its runs, timed or not, include those on the perfect crystal, and the semilocal search for the defect's structures."]}}